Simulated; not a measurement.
{"formula": "Li3SmSb2", "space_group": "P-3m1", "property": "point defect", "of": {"defect": "Sm on Li's site", "site": ["Li", "1a", 0, 0, 0]}, "method": {"name": "r²SCAN supercell at one k-point, searched from several starting structures in PBEsol, corrected for its size, and set against HSE06's band edges, with the 4f electrons of Sm held in the core, as many as Sm³⁺ has", "program": "VASP 6.6.1, with our DFT code for the band edges and the permittivity, and pydefect 0.10.1 for the correction", "known_error": "This sort of defect wasn't checked systematically, but donors' levels deeper than 0.1 eV were 0.4 eV from measured ones on average, and anion vacancies' 0.6 eV; any level at which the 4f shell of Sm gains or loses an electron is missing, and so is any charge that needs one; formation energies were 0.5 eV off for Schottky and Frenkel pairs, nearly all in halides, and a like calculation of neutral oxygen vacancies was 0.8 eV off; those tests had no host whose gap r²SCAN closes."}, "notes": ["Only the nearest neighbours are listed, so longer bonds may be left out.", "The remaining notes are on the crystal's structure and ground state.", "Sm is calculated as trivalent, with its 4f electrons held in the core, so their moment and levels are left out. Its PAW file is pslibrary's, regenerated with an added f projector that was set by agreement with VASP.", "The ground state's values with spin–orbit coupling are our DFT code's without it, plus the changes that VASP finds in r²SCAN, since our DFT code can't add it with our PAW files that hold 4f electrons in the core."], "caution": "Some of these results are doubtful; see the notes after them.", "structure": {"cell": {"a": 4.567, "c": 7.279}, "sites": [["Li", "1a", 0, 0, 0], ["Li", "2d", "1/3", "2/3", 0.1463], ["Sm", "1b", 0, 0, 0.5], ["Sb", "2d", "1/3", "2/3", 0.7526]], "relaxed_in": "r²SCAN", "starting_structure": "a calculated one from the Materials Project"}, "values": {"stable_charges": [1, 0], "further_charges_may_be_stable": true, "transition_levels": [{"charges": "+1/0", "above_valence_band_eV": null, "below_conduction_band_eV": null}], "formation_energy_with_fermi_level_at_valence_band_top_eV": {"+2": 0.56, "+1": 0.55, "0": null}, "formation_energy_with_fermi_level_in_mid_gap_eV": 0.59, "growth_for_these_energies": {"favours_the_defect": "most", "chemical_potentials_from_elements_at_0_K_eV": {"Sm": -0.33, "Li": -0.1}, "in_equilibrium_with": ["solid LiSmSb from OQMD"]}, "opposite_growth": {"chemical_potentials_from_elements_at_0_K_eV": {"Sm": -2.94, "Li": -0.97}, "in_equilibrium_with": ["solid Li₂Sb from the Materials Project"], "adds_to_formation_energy_eV": 1.74}, "unpaired_electrons_outside_4f_shells": {"+1": 1}}, "ground_state": {"method": "r²SCAN", "program": "our DFT code", "energy_above_hull_meV_per_atom": 0, "magnetic_order_without_4f_moments": "none"}, "notes_on_the_results": {"notes": ["Charges from +2 to 0 were calculated, in a supercell of 54 atoms whose images lie 10.7 Å apart. There, at one mean-value k-point, away from Γ, VASP relaxed eleven defect structures with PBEsol, and then, with r²SCAN, the best at each charge that the defect held. A relaxation stops, often at its first step in the second functional, once it is predicted to gain under 4 meV more in the first or 8 meV in the second, and that gain is counted. One that runs out of steps may have up to 50 meV left. The size correction (after Kumagai and Oba) uses a static permittivity of 26 to 29 by axis, from our DFT code's perturbation theory with r²SCAN. That functional gives this crystal next to no gap, so the permittivity is a rough one, from a coarse k-mesh that avoids the points of high symmetry, and with the response to a field in HSE06. Of two sites it is on the one that is lowest at a charge of +2, by 0.89 eV in PBEsol. Its other charges were started only there, and on another site its levels may differ.", "Aligned by the mean electrostatic potential, HSE06's valence-band top lies 0.13 eV below r²SCAN's, and its conduction-band bottom 0.01 eV below r²SCAN's, whose bands overlap by 0.04 eV with the supercell's settings. Since its bands meet or nearly do, r²SCAN's edges needn't be the same states as HSE06's, so whatever rests on them is rough. Spin–orbit coupling is left out, and may narrow that gap by up to a few tenths of an eV. The 4f electrons of Sm are held in the core, so any band edge, level or trapping that they would bring is left out. Unless it is said below, a deep level stays put while those edges move, so its depth changes by that edge's shift.", "The level (+1/0) isn't given: a further electron may well be held like the one before it, but this method can't show how deeply. It isn't known whether the defect can turn negative.", "At a charge of +1, with one unpaired electron and 46% of the atoms' spin on three Sm, it has 6 Li at 3.02 Å, 6 Sb at 3.20 Å and 2 Sm at 3.71 Å, where Li had 6 Li at 2.84 Å, 6 Sb at 3.19 Å and 2 Sm at 3.64 Å.", "These numbers aren't settled, and are only for information. With the Fermi level at the valence-band top, the formation energy came out at 0.62 eV or less at a charge of 0. A bound isn't a run's energy, but that of the next charge with a weakly bound carrier added.", "The remaining notes are on the crystal's structure and ground state.", "The ground state's bands, in r²SCAN, touch or overlap only slightly, and that functional can close a real gap."]}, "run_times": {"this_property": ["Our DFT code, r²SCAN single point, 2 runs (6 atoms): 6 s (100 k-points) and 9 s (320 k-points) on 4 vCPUs (Intel Xeon).", "Our DFT code, HSE06 single point (6 atoms, 144 k-points): 17 s on 16 vCPUs (AMD EPYC).", "Our DFT code, r²SCAN single point with band energies (6 atoms, 196 k-points, bands at 4 k-points): 7 s on 4 vCPUs (Intel Xeon).", "Our DFT code, r²SCAN DFPT permittivity and Born charges with their ground state, stopped by an error (6 atoms, 75 k-points): 41 s on 16 vCPUs (Intel Xeon).", "Our DFT code, HSE06 DFPT permittivity and Born charges with their ground state (6 atoms, 75 k-points): 8.2 min on 16 vCPUs (AMD EPYC).", "Our DFT code, r²SCAN DFPT Γ-point phonons with their ground state (6 atoms, 75 k-points): 5.8 min on 4 vCPUs (Intel Xeon).", "pydefect, finite-size charge corrections, 8 runs: 2 to 3 s each on 4 vCPUs, summing to 22 s.", "Its runs, timed or not, include those on the perfect crystal, and any on an element, but not those behind its hull of competing phases."]}}